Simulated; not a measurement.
{"formula": "Rb2Li2CeS4", "space_group": "C2/m", "property": "orbital make-up of the electronic states", "method": {"name": "r²SCAN+rVV10, with Löwdin's projections of the states", "program": "our DFT code", "known_error": "In our tests on 61 crystals, our DFT code and VASP agreed within 0.05 eV on a centre and 1 point on a share nine times in ten, but another choice of orbitals often changes a share by 10 to 60% of itself, and typically moves a centre by 0.1 eV, or by 0.3 for an early metal's d and 0.7 for a metal's p."}, "notes": ["Our DFT code projects the states on free atoms' orbitals, made orthogonal by Löwdin's method, and our own script averages over energy, so counts and shares are approximate.", "A shell's centre is the mean energy of the middle 80% of its filled states, over all its element's atoms, and its marks are the means around their 10% and 90% points. Its count includes its share of the bonds, so a formally empty shell has one too.", "Energies are from the valence-band top, and states are counted down to −12 eV, or −17 for Rb 4p, Ce 5d and S 3p. A shell may have gaps between its marks, so its centre is a mean and needn't be a level. Weight in a distant band can pull a mark far out, and the centre too.", "The shares of the highest filled and the lowest empty state are means over any states that are degenerate with them. Those within 0.3 eV can differ, since a flatter band nearby can outweigh that state.", "The rest of the states lies in shells that aren't named, such as most elements' outer s, or in no orbital, as between the atoms. Most metals' empty p shells aren't projected on, so their neighbours' counts and shares take in part of that weight.", "The d shell of Ce is wide enough to take in part of the neighbours' states, so its weight in the filled states can be too high.", "These states are calculated without spin–orbit coupling, which would split Ce 4f and Rb 4p.", "The remaining notes are on the crystal's structure and ground state.", "r²SCAN leaves the 4f electron of trivalent Ce at the Fermi level, which can make an insulator a metal. A partly filled 4f shell has several states in r²SCAN, and a calculation can end in one that is up to 0.1 eV per atom above the lowest.", "The gap in r²SCAN+rVV10 is typically 20 to 30% too narrow, by our tests."], "caution": "The crystal's structure or ground state is in some doubt; see the notes after the results.", "structure": {"cell": {"a": 14.881, "b": 4.135, "c": 7.592, "beta": 109.71}, "sites": [["Rb", "4i", 0.1382, 0, 0.5623], ["Li", "4i", 0.3182, 0, 0.0116], ["Ce", "2a", 0, 0, 0], ["S", "4i", 0.1935, 0, 0.1592], ["S", "4i", 0.4822, 0, 0.2265]], "relaxed_in": "r²SCAN+rVV10", "starting_structure": "a calculated one from the Alexandria database"}, "values": {"filled_shells": {"Rb 4p": {"electrons_per_atom": 6.0, "centre_eV": -10.03, "lower_mark_eV": -10.6, "upper_mark_eV": -9.9}, "Ce 5d": {"electrons_per_atom": 2.2, "centre_eV": null, "lower_mark_eV": null, "upper_mark_eV": -1.1}, "Ce 4f": {"electrons_per_atom": 1.0, "centre_eV": -0.6, "lower_mark_eV": -1.4, "upper_mark_eV": -0.3}, "S 3p": {"electrons_per_atom": 4.9, "centre_eV": -1.15, "lower_mark_eV": -2.1, "upper_mark_eV": -0.3}}, "shares_within_0.3_eV_of_the_valence_band_top_percent": {"S 3p": 88, "Ce 4f": 9, "Ce 5d": 1, "the rest": 3}, "shares_within_0.3_eV_of_the_conduction_band_bottom_percent": {"Ce 4f": 97, "S 3p": 2, "the rest": 1}, "shares_of_the_highest_filled_state_percent": {"S 3p": 96, "the rest": 4}, "shares_of_the_lowest_empty_state_percent": {"Ce 4f": 100}}, "ground_state": {"method": "r²SCAN+rVV10", "program": "our DFT code", "energy_above_hull_meV_per_atom": 0, "magnetic_order": "none"}, "notes_on_the_results": {"notes": ["Part of Ce 5d lies far down, among the s bands, which pull its lower mark down to −11.0 eV, and can pull its centre too, which comes out at −2.94 eV, so neither is given as a value.", "The highest energy at which Rb 4p holds most of the states is −9.67 eV, and the next band begins 7.10 eV above that.", "The remaining notes are on the crystal's structure and ground state.", "Its Ce comes out tetravalent, with no moment, which is doubtful in a compound without N, O, F or Cl: in our tests Ce was trivalent in all 30 such compounds that had a gap and a measured structure, though most of their formulas ask for that. So the real crystal, if it exists, may have moments on Ce, and then a narrower gap or none, whatever the method's usual error."]}, "run_times": {"this_property": ["Our DFT code, r²SCAN+rVV10 single point with density of states (9 atoms, 196 k-points, 1,568-point k-mesh for the density of states): 19 s on 16 vCPUs (AMD EPYC)."]}}